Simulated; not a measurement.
{"formula": "TiOI", "space_group": "Pmmn", "property": "Bader charges", "method": {"name": "r²SCAN+U+rVV10 (U = 1.4 eV on Ti), with Bader's analysis of the density", "program": "our DFT code", "known_error": "In our tests on over 100 crystals, our DFT code's and VASP's mean charges of an element differed by 0.01 e in the median, and by about 0.3 e at most, in perchlorates, where our DFT code's match a calculation with all the electrons."}, "notes": ["A Bader charge is not an oxidation state: in a salt it's usually smaller, and in an alloy it also counts how the atoms share the space.", "Our own script averages the atoms' charges, and gives any maximum of the density on a bond between two like atoms of a non-metal or metalloid to those atoms.", "The values leave out spin–orbit coupling.", "The remaining notes are on the crystal's structure and ground state.", "r²SCAN+U+rVV10 can choose the wrong magnetic order, or give one to a crystal that really has none.", "A U can give moments to a compound with one d electron that really has none, as it does the metal SrVO₃, and VO₂, whose ions really pair."], "caution": "The crystal's structure or ground state is in some doubt; see the notes after the results.", "values": {"mean_charges_e": {"Ti": 1.91, "O": -1.36, "I": -0.55}, "mean_basin_volumes_Å3": {"Ti": 9.6, "O": 13.6, "I": 41.7}}, "structure": {"origin_choice": 2, "cell": {"a": 3.717, "b": 3.813, "c": 9.16}, "sites": [["Ti", "2a", 0.25, 0.25, 0.0971], ["O", "2b", 0.25, 0.75, 0.0431], ["I", "2b", 0.25, 0.75, 0.6776]], "relaxed_in": "r²SCAN+U+rVV10 (U = 1.4 eV on Ti)", "starting_structure": "a calculated one from the Open Quantum Materials Database"}, "ground_state": {"method": "r²SCAN+U+rVV10", "program": "our DFT code", "energy_above_hull_meV_per_atom": 16, "magnetic_order": "ferromagnetic", "kind_of_order_is_decided_in_this_method": false}, "notes_on_the_results": {"notes": ["The remaining notes are on the crystal's structure and ground state.", "The magnetic order is undecided, since the lowest states are too close to rank with confidence.", "The magnetic order is in doubt, since the runs that ranked the orders may have filled the orbitals differently."]}, "run_times": {"this_property": ["Our DFT code, r²SCAN+U+rVV10 single point with Bader charges (6 atoms, 128 k-points, spin-polarised): 64 s on 4 vCPUs (Intel Xeon)."]}}